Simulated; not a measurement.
{"material": "amorphous As₄₂Te₅₈", "nominal_atomic_percent": {"As": 42.0, "Te": 58.0}, "how_its_cells_were_made": "A learned potential (a NEP) cooled 6 melts of about 100 atoms (starting temperature 1200 K) at 0.7 K/ps, under 0.3 GPa, and another, PET-MAD, annealed them. VASP, in r²SCAN+rVV10 without spin, then relaxed each glass's atoms and volume at 0 K. The melts were cooled under a load, which was chosen to bring six trial glasses near their measured densities. So fast a quench leaves more disorder than a real glass has, and the composition may really crystallise or unmix.", "cell": "Number 5 of 6. One cell's values scatter about the glass's.", "atoms_in_the_cell": {"As": 42, "Te": 58}, "structure": {"method": "A learned potential's quench, last relaxed in r²SCAN+rVV10 by our DFT code.", "cubic_cell_side_angstrom": 14.893, "positions_angstrom": {"As": [[11.07, 6.8, 7.16], [12.15, 6.8, 13.85], [3.03, 12.42, 12.91], [11.58, 10.38, 7.7], [2.59, 7.61, 4.23], [6.03, 3.87, 9.46], [14.61, 8.23, 11.39], [12.35, 0.32, 12.29], [5.04, 7.61, 4.64], [2.59, 3.33, 1.59], [10.93, 7.76, 4.84], [1.48, 13.79, 9.36], [8.39, 13.43, 10.03], [14.59, 9.4, 14.71], [4.33, 10.04, 6.7], [13.14, 14.39, 6.87], [10.24, 12.44, 12.85], [4.67, 11.63, 0.79], [14.59, 7.14, 13.63], [14.45, 0.56, 5.01], [12.8, 8.31, 8.16], [12.91, 5.1, 7.08], [2.64, 1.46, 3.23], [10.17, 1.37, 11.87], [6.74, 2.0, 10.99], [9.2, 5.04, 12.15], [8.13, 1.32, 2.51], [2.93, 3.83, 12.75], [14.43, 12.3, 6.43], [6.03, 8.16, 1.03], [2.66, 5.84, 7.37], [8.42, 2.59, 6.62], [5.84, 6.26, 14.17], [12.03, 13.0, 11.24], [10.69, 13.55, 9.22], [8.68, 14.32, 12.33], [2.37, 2.0, 14.41], [4.19, 12.03, 8.19], [2.08, 9.67, 2.94], [5.19, 10.88, 10.15], [0.25, 2.36, 6.59], [10.61, 4.06, 3.93]], "Te": [[8.23, 11.87, 3.04], [12.08, 6.21, 1.51], [8.04, 4.15, 4.51], [5.17, 2.03, 3.52], [9.07, 9.46, 7.93], [5.31, 13.31, 11.88], [4.38, 0.88, 10.58], [3.27, 7.15, 9.66], [11.62, 4.34, 13.02], [10.55, 1.27, 9.28], [1.86, 8.96, 6.38], [8.96, 7.65, 12.49], [1.28, 4.23, 4.94], [8.76, 11.01, 11.03], [5.6, 8.51, 8.5], [5.03, 5.5, 6.25], [6.48, 11.05, 13.92], [2.65, 1.5, 7.1], [3.2, 6.17, 14.04], [14.23, 12.17, 2.38], [6.2, 2.89, 13.45], [12.19, 10.05, 5.19], [11.79, 2.96, 6.02], [5.61, 10.97, 3.19], [12.08, 8.21, 10.69], [14.53, 14.49, 0.7], [5.47, 6.1, 2.56], [14.19, 0.38, 9.14], [0.32, 4.02, 12.22], [6.29, 7.46, 11.91], [8.09, 5.21, 8.32], [7.94, 13.89, 1.16], [8.32, 0.13, 5.31], [14.12, 6.12, 5.03], [0.37, 11.45, 8.74], [9.34, 5.81, 1.31], [14.04, 2.54, 14.46], [10.33, 4.75, 9.84], [8.68, 8.46, 1.58], [2.88, 10.29, 11.33], [11.75, 14.4, 14.72], [8.55, 8.78, 5.23], [14.69, 8.43, 2.26], [3.14, 9.46, 0.54], [12.06, 10.1, 14.2], [1.53, 13.69, 5.33], [6.19, 1.84, 7.76], [6.53, 12.28, 7.07], [5.62, 14.45, 5.19], [11.73, 11.31, 1.78], [0.01, 3.83, 1.86], [10.78, 1.87, 2.41], [8.58, 2.5, 0.05], [2.75, 14.17, 1.72], [2.67, 3.63, 8.88], [1.1, 13.91, 11.98], [0.47, 6.11, 10.0], [4.58, 0.62, 14.82]]}}, "density": {"method": "The volume that VASP's r²SCAN+rVV10 gave after the learned potential's quench.", "known_error": "It was about 4% under the measured density in 32 chalcogenide glasses and films.", "g_per_cm3": 5.3}, "thermal_conductivity": {"method": "Calculated by the harmonic theory of Allen and Feldman, in r²SCAN+rVV10 without spin, by our plane-wave PAW DFT code. That relaxed the cell's atoms again at its volume, to 0.003 eV/Å, and found its force constants by perturbation theory, at 300 eV and Γ. They were interpolated to 4×4×4 wavevectors. The long-ranged forces of the Born charges are left out in this cell, where the filled and empty levels at that k-point, which may be a defect's, lie within 0.5 eV, and the levels there are smeared by 0.05 eV. A mode's diffusivity sums its couplings to the others by the heat flux, and we gave that sum's delta function a Gaussian's standard deviation of 0.3 meV, which is four spacings of the lower half of the modes. The modes have Bose–Einstein statistics, and the structure is frozen at every temperature. Anharmonicity, the long free paths of sound waves, any electrons' heat and a film's interfaces are left out.", "known_error": "It usually reads low, and it failed its check on changes. For about 35 chalcogenide glasses and films at room temperature, it gave a median of about 0.75 of the measured value, and 0.6 to 1.15 for eight in ten. Most bulk selenides read about 0.7, as did Ge₂Sb₂Te₅, the best-measured film, while one laboratory's films and two Te-rich glasses mostly read high. It followed the changes among bulk Ge–Ga–Se glasses, but among like tellurides it did worse than assuming none. Other temperatures are unchecked, and many such glasses soften or crystallise below 600 K.", "cautions": ["Some of these results are doubtful; see the notes after them."], "at_300_k_w_per_m_k": 0.122, "along_x_y_and_z_at_300_k_w_per_m_k": [0.115, 0.117, 0.135], "by_temperature_w_per_m_k": {"100 K": 0.115, "150 K": 0.119, "200 K": 0.121, "250 K": 0.122, "300 K": 0.122, "400 K": 0.123, "500 K": 0.123, "600 K": 0.123}, "notes_on_the_results": {"cautions": ["In this cell, some interpolated modes away from Γ are imaginary, and are left out."]}}, "run_times": ["r²SCAN+rVV10 relaxation, perturbation theory and Allen–Feldman sums in our DFT code (100 atoms): 2,884 s on 16 vCPUs (AMD EPYC)."]}